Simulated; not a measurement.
{"formula": "Tl2TiS3", "space_group": "P2_1/m", "property": "refractive index and optical absorption", "method": {"name": "r²SCAN+rVV10 by independent particles, moved to HSE06's gap, without excitons, local fields, phonons or spin–orbit coupling", "program": "dft", "known_error": "In our tests on 54 crystals with direct gaps over 1.2 eV, it missed the refractive index measured below the gap by 3% on average, while Abbe numbers were about a quarter too high, and absorption near the edge was often only half the measured."}, "notes": ["Local fields would lower the index and the absorption most for light polarised perpendicular to its layers. In our tests on four layered semiconductors, that index less the one within the layers was 0.2 to 0.6 too high, so a large birefringence may be half the real one, and a small one many times too small or of the wrong sign. If p, d or f levels of Tl form a band edge, spin–orbit coupling mixes them, which can brighten a weak or forbidden transition, though not one that parity forbids, and can shrink the spread between polarisations.", "Coordinates of k are in the reciprocal axes of the conventional cell."], "caution": "The crystal's structure or ground state is in some doubt; see the notes after the results.", "structure": {"cell": {"a": 7.779, "b": 3.593, "c": 10.089, "beta": 98.72}, "sites": [["Tl", "2e", 0.0701, 0.25, 0.1566], ["Tl", "2e", 0.7442, 0.25, 0.504], ["Ti", "2e", 0.4062, 0.25, 0.8373], ["S", "2e", 0.1421, 0.25, 0.6957], ["S", "2e", 0.4614, 0.25, 0.2786], ["S", "2e", 0.6817, 0.25, 0.0179]], "relaxed_in": "r²SCAN+rVV10", "starting_structure": "a guess, made by putting other elements into another crystal's structure, and relaxing or resizing it with learned potentials"}, "values": {"refractive_index_at_long_wavelengths": 3.35, "electronic_permittivity": 11.2, "refractive_index_at_589_nm": 3.97, "refractive_index_at_589_nm_by_polarisation": {"at 23° from c": 3.6, "along b": 4.06, "at 32° from a": 4.23}, "birefringence_at_long_wavelengths": 0.136, "birefringence_at_589_nm": 0.629, "abbe_number": null, "onset_of_direct_absorption_at_1_per_μm_eV": 1.08, "onset_above_band_gap_eV": 0.12, "onset_of_direct_absorption_at_10_per_μm_eV": 1.8, "direct_absorption_at_589_nm_per_μm": 18, "efficiency_of_an_ideal_solar_cell_0.5_μm_thick_by_direct_absorption_percent": 27.3}, "ground_state": {"method": "r²SCAN+rVV10", "program": "dft", "energy_above_hull_meV_per_atom": 2, "magnetic_order": "none"}, "notes_on_the_results": {"notes": ["Every transition is moved up by 0.44 eV, which makes the least direct gap 1.00 eV, as in HSE06. The band gap in HSE06 is 0.96 eV, and without phonons nothing is absorbed between the two.", "The transition across r²SCAN+rVV10's least direct gap, at the zone-boundary point k = (0.5, 0, −0.5), is forbidden or nearly so: its Kane energy 2|p|²/m is under 0.01 eV. The first transition at that point whose mean Kane energy is 1 eV or more lies 1.62 eV higher.", "Some polarisation reaches 1 per μm at 1.04 eV, and at 1.36 eV all of them do, a spread of 0.32 eV. The first polarisation lies at 10° from a and the last at 42° from a, 51° apart.", "Up to 8 eV, the mean ε₂, smoothed by 0.1 eV, has peaks of 11 at 2.7 eV and 14 at 4.6 eV.", "Light of 589 nm lies above the direct gap, so the index there is the real part of a complex one, which we haven't tested and which can change fast with the wavelength. The mean index doesn't rise from 656 nm to 486, where it is 3.97 and 3.91, so it has no Abbe number.", "Sunlight (AM1.5G) offers 50.4 mA/cm² above the band gap of 0.96 eV, of which a film 500 nm thick on a mirror, with no reflection at its front, absorbs 44.3. With only the radiative loss of a perfect absorber with that gap, a film's efficiency would be 27.3%.", "The onsets share the error of HSE06's gap. In our tests on 27 semiconductors to which it gave under 1 eV, HSE06 missed the measured gap by 0.2 eV on average.", "The remaining notes are on the crystal's structure and ground state.", "An estimate puts this formula's other structure higher. It rests on a stored DFT result in the DFT code's r²SCAN, shifted by a fit to the scale of the DFT code's r²SCAN+rVV10. Only the shift depends on a structure that a learned potential relaxed.", "In r²SCAN+rVV10, a gap as narrow as this crystal's is often half the real one, or less."]}, "run_times": {"this_property": ["HSE06 single point with band energies (12 atoms, 70 k-points, bands at 8 k-points): 59 s on 16 vCPUs (Intel Xeon).", "HSE06 single point (12 atoms, 70 k-points): 28 s on 16 vCPUs (Intel Xeon).", "r²SCAN+rVV10 single point with independent-particle optics (12 atoms, 120 k-points, 60-point k-mesh for the optics, 118 bands, k·p interpolation between the k-points): 35 s on 16 vCPUs (Intel Xeon).", "r²SCAN+rVV10 single point with independent-particle optics (12 atoms, 120 k-points, 1 k-point for the optics, 28 empty bands): 23 s on 16 vCPUs (Intel Xeon).", "Together these used 39 vCPU-minutes."]}}